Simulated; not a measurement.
{"formula": "Y2Si2O7", "space_group": "P-1", "property": "effective masses", "method": {"name": "r²SCAN without spin–orbit coupling or phonons, as the bare bands' conductivity masses, averaged over each edge's carriers at 300 K", "program": "The DFT code and BoltzTraP2 26.3.1", "known_error": "We have no test on bands as narrow as its holes', whose masses depend strongly on the functional, and whose real carriers often hop as small polarons, while in our tests the electrons' masses of 12 semiconductors were 8% off HSE06's."}, "notes": ["A carrier's mass is the harmonic mean over directions.", "The distance to the next band is the least at one k-point, among the states within 0.1 eV of the edge.", "A density-of-states mass gives the effective density of states at 300 K, and can lie under the conductivity mass where a band isn't parabolic.", "Values are capped at 50 mₑ. A heavier mass is only rough, and the interpolation's noise can make it far too light.", "Coordinates of k are in the reciprocal axes of the conventional cell.", "The remaining notes are on the crystal's structure and ground state.", "A real form can lie above another if it is made at high pressure or temperature. DFT can also misrank two forms, as r²SCAN puts rutile above anatase, and hcp Co above bcc.", "The gap in r²SCAN is typically 20 to 30% too narrow, by our tests."], "caution": "The crystal's structure or ground state is in some doubt; see the notes after the results.", "structure": {"cell": {"a": 6.608, "b": 6.637, "c": 12.031, "alpha": 94.32, "beta": 91.03, "gamma": 91.83}, "sites": [["Y", "2i", 0.0496, 0.328, 0.1155], ["Y", "2i", 0.1168, 0.0909, 0.3584], ["Y", "2i", 0.3278, 0.8264, 0.1086], ["Y", "2i", 0.3693, 0.219, 0.6332], ["Si", "2i", 0.1442, 0.6262, 0.3808], ["Si", "2i", 0.1549, 0.1486, 0.8844], ["Si", "2i", 0.3775, 0.7251, 0.5947], ["Si", "2i", 0.4882, 0.6659, 0.8247], ["O", "2i", -0.0001, 0.6671, 0.0816], ["O", "2i", 0.0026, 0.9858, 0.8145], ["O", "2i", 0.0372, 0.2283, 0.5753], ["O", "2i", 0.0738, 0.4176, 0.3122], ["O", "2i", 0.2274, 0.9041, 0.6233], ["O", "2i", 0.2318, 0.0841, 0.0041], ["O", "2i", 0.288, 0.7811, 0.3136], ["O", "2i", 0.2863, 0.5741, 0.4897], ["O", "2i", 0.3003, 0.7058, 0.9057], ["O", "2i", 0.3478, 0.212, 0.8141], ["O", "2i", 0.3548, 0.488, 0.1261], ["O", "2i", 0.3823, 0.1373, 0.2114], ["O", "2i", 0.402, 0.569, 0.6947], ["O", "2i", 0.4142, 0.1732, 0.447]], "relaxed_in": "r²SCAN", "starting_structure": "a measured one from the Crystallography Open Database"}, "values": {"electron_mass_mₑ": 0.72, "electron_masses_by_direction_mₑ": {"at 8° from c": 0.65, "at 31° from a": 0.73, "at 29° from the normal to the ac plane": 0.78}, "electron_density_of_states_mass_mₑ": 0.67, "effective_density_of_conduction_states_at_300_K_per_cm3": 1.4e+19, "conduction_bottom_at": "Γ", "distance_to_the_next_conduction_band_eV": 0.18, "hole_mass_mₑ": 20, "hole_masses_by_direction_mₑ": {"at 8° from the normal to the ac plane": 8.4, "at 7° from a": 30, "normal to the ab plane": "over 50"}, "hole_density_of_states_mass_mₑ": 9.8, "effective_density_of_valence_states_at_300_K_per_cm3": 7.7e+20, "valence_top_at": "zone-boundary point k = (0, 0.5, −0.5)", "distance_to_the_next_valence_band_eV": 0.06}, "ground_state": {"method": "r²SCAN", "program": "dft", "energy_above_hull_meV_per_atom": 7, "magnetic_order": "none"}, "notes_on_the_results": {"notes": ["Holes, whose edge lies at the zone-boundary point k = (0, 0.5, −0.5): 8.37 mₑ at 8° from the normal to the ac plane, 30.2 at 7° from a and 890 normal to the ab plane, with a harmonic mean of 19.5. Their density-of-states mass, with all bands and valleys, is 9.83 mₑ. At the edge's own wavevector, the next band lies 0.31 eV lower. Among the states within 0.1 eV of the edge, that vertical distance falls to about 0.06 eV.", "The remaining notes are on the crystal's structure and ground state.", "The crystal lies 7 meV per atom above another structure of this formula, a measured one (COD 2013549) in space group C2/m."]}, "run_times": {"this_property": ["r²SCAN single point with band energies, 5 runs (44 atoms, 18 k-points): from 26 s (bands at 61 k-points) to 69 s (bands at 320 k-points) on 16 vCPUs (AMD EPYC), summing to 4.7 min.", "BoltzTraP2, band interpolation and Boltzmann transport (44 atoms, 8 bands, 578 irreducible k-points): 8 s on 4 vCPUs (Intel Xeon).", "Together these used 75 vCPU-minutes."]}}